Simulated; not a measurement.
{"formula": "Lu5Ir4Si10", "space_group": "P4/mbm", "property": "orbital make-up of the electronic states", "method": {"name": "r²SCAN, with Löwdin's projections of the states", "program": "our DFT code", "known_error": "In our tests on 61 crystals, our DFT code and VASP agreed within 0.05 eV on a centre and 1 point on a share nine times in ten, but another choice of orbitals often changes a share by 10 to 60% of itself, and typically moves a centre by 0.1 eV, or by 0.3 for an early metal's d and 0.7 for a metal's p."}, "notes": ["Our DFT code projects the states on free atoms' orbitals, made orthogonal by Löwdin's method, and our own script averages over energy, so counts and shares are approximate.", "A shell's centre is the mean energy of the middle 80% of its filled states, over all its element's atoms, and its marks are the means around their 10% and 90% points. Its count includes its share of the bonds, so a formally empty shell has one too.", "Energies are from the Fermi level, and states are counted down to −12 eV, or −17 for Lu 5d and Si 3p. A shell may have gaps between its marks, so its centre is a mean and needn't be a level. Weight in a distant band can pull a mark far out, and the centre too.", "Densities of states are of both spins, and are converged to about 5%, except beside narrow peaks and in dips. Those at the Fermi level are averaged over about 0.1 eV, so beside a steep edge they take in its tail.", "The rest of the states lies in shells that aren't named, such as most elements' outer s, or in no orbital, as between the atoms. Most metals' empty p shells aren't projected on, so their neighbours' counts and shares take in part of that weight.", "The d shell of Lu is wide enough to take in part of the neighbours' states, so its weight in the filled states and at the Fermi level can be too high.", "r²SCAN puts Lu's filled 4f levels too high, so their centre is too shallow.", "These states are calculated without spin–orbit coupling, which would split Ir 5d and Lu 4f."], "structure": {"cell": {"a": 12.487, "c": 4.179}, "sites": [["Lu", "2a", 0, 0, 0], ["Lu", "4h", 0.1153, 0.6153, 0.5], ["Lu", "4h", 0.3258, 0.8258, 0.5], ["Ir", "8i", 0.0193, 0.2451, 0], ["Si", "4g", 0.4338, 0.9338, 0], ["Si", "8i", 0.165, 0.799, 0], ["Si", "8j", 0.0044, 0.1546, 0.5]], "relaxed_in": "r²SCAN", "starting_structure": "a calculated one from the Materials Project"}, "values": {"filled_shells": {"Lu 5d": {"electrons_per_atom": 2.3, "centre_eV": -3.41, "lower_mark_eV": -8.9, "upper_mark_eV": -0.5}, "Lu 4f": {"electrons_per_atom": 14.0, "centre_eV": -4.83, "lower_mark_eV": -5.2, "upper_mark_eV": -4.4}, "Ir 5d": {"electrons_per_atom": 8.1, "centre_eV": -3.8, "lower_mark_eV": -6.1, "upper_mark_eV": -1.5}, "Si 3p": {"electrons_per_atom": 2.8, "centre_eV": -3.82, "lower_mark_eV": -7.7, "upper_mark_eV": -1.0}}, "states_at_the_fermi_level_per_eV_per_atom": 0.34, "mean_states_per_eV_per_atom_in_ranges_from_the_fermi_level": {"−1.5 to 0 eV": 0.44, "−0.3 to 0 eV": 0.36, "0 to 0.3 eV": 0.34, "0 to 1.5 eV": 0.25}, "shares_at_the_fermi_level_percent": {"Lu 5d": 35, "Si 3p": 34, "Ir 5d": 19, "the rest": 12}, "states_at_the_fermi_level_per_eV_per_atom_of_its_element": {"Lu 5d": 0.45, "Lu 4f": 0.004, "Ir 5d": 0.31, "Si 3p": 0.22}}, "ground_state": {"method": "r²SCAN", "program": "our DFT code", "energy_above_hull_meV_per_atom": 0, "magnetic_order": "none"}, "notes_on_the_results": {"notes": ["Within 1.5 eV of the Fermi level the density of states, per eV and atom and averaged over about 0.1 eV, is highest (0.62) at the lower end of that range. Within 1.5 eV of the Fermi level it is lowest (0.14) at +0.90 eV."]}, "run_times": {"this_property": ["Our DFT code, r²SCAN single point with density of states (38 atoms, 81 k-points, 576-point k-mesh for the density of states): 5.8 min on 16 vCPUs (Intel Xeon)."]}}